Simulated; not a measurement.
{"formula": "WCl6", "space_group": "R-3", "property": "relaxed structure and ground state", "method": {"name": "vdW-DF-cx", "program": "VASP 6.6.1", "in_general": "The crystal is relaxed with density functional theory in VASP, a plane-wave PAW code, using vdW-DF-cx, a nonlocal van der Waals functional, with spin. DFT starts from a learned potential's guess (PET-MAD or PET-OMat) where that lies near the starting structure, and from the starting structure too where the guess goes far. A few collinear magnetic orders are tried wherever a moment survives, and the relaxation keeps the starting symmetry unless such an order lowers it. All this is at 0 K, for perfectly ordered crystals, without zero-point energy, spin–orbit coupling or a Hubbard U. VASP gives the energies, forces and stresses, and our own optimiser moves the atoms and the cell, with the stress corrected for the finite cutoff."}, "values": {"volume_Å3_per_atom": 26.1, "density_g_per_cm3": 3.6, "formation_energy_eV_per_atom": -1.026, "band_gap_eV": 1.65, "least_direct_gap_eV": 1.72, "magnetic_order": "none"}, "structure": {"cell": {"a": 6.128, "c": 16.857}, "sites": [["W", "3a", 0, 0, 0], ["Cl", "18f", 0.0031, 0.3075, 0.0786]], "relaxed_in": "vdW-DF-cx", "starting_structure": "a measured one from the Crystallography Open Database", "before_relaxation": {"space_group": "R-3", "cell": {"a": 6.088, "c": 16.68}, "sites": [["W", "3a", 0, 0, 0], ["Cl", "18f", 0, 0.295, 0.08]]}}, "measured": ["Measured at an unlisted temperature: a = 6.088 Å and c = 16.680 Å (Recueil des Travaux Chimiques des Pays-Bas et de la Belgique 62, 197, 1943; COD 1537510). Cells that old were often given in kX units, and so may be 0.2% too short. The relaxed volume is 2.4% larger. In the measured cell, the relaxed fractional coordinates put every atom within 0.08 Å of its measured place."], "notes_on_the_results": {"notes": ["Relaxed WCl₆: space group R-3, 7 atoms in the primitive cell, 26.10 Å³ per atom, 3.60 g/cm³", "Neighbours: W has 6 Cl at 2.30 Å [WCl₆ octahedron]. Cl has 1 W at 2.30 Å.", "The strongest bonds, judged by their lengths, form separate WCl₆ groups, and the shortest contact between those is Cl–Cl at 3.54 Å.", "Formation energy: −1.026 eV per atom, from bcc W (space group Im-3m) and Cl₂ molecules.", "Magnetism: no moments survive from a start with parallel spins.", "Band gap (vdW-DF-cx): 1.65 eV, indirect, from a point near k = (0.6, −0.4, 1) to Γ. The least direct gap is 1.72 eV, at Γ. Here k is in the reciprocal axes of the conventional cell."]}, "run_times": {"this_calculation": ["VASP, vdW-DF-cx single point (7 atoms, 3×3×3 k-mesh, spin-polarised, light settings): 40 s on 16 vCPUs (AMD EPYC).", "The learned potential PET-OMat, finite-difference Hessian to precondition DFT's relaxation, 2 runs (7 atoms): 8 to 10 s each on 4 vCPUs (AMD EPYC).", "VASP, vdW-DF-cx relaxation, 2 runs (7 atoms): 89 s (3×3×3 k-mesh, 4 steps) and 2.0 min (5×5×5 k-mesh, 3 steps) on 16 vCPUs (AMD EPYC).", "VASP, vdW-DF-cx single point with band energies (7 atoms, 4×4×4 k-mesh, bands at 152 k-points): 2.0 min on 16 vCPUs (AMD EPYC).", "Together these used 1.7 vCPU-hours."]}}